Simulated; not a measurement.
{"formula": "SrBi2Ta2O9", "space_group": "I4/mmm", "property": "effective masses", "method": {"name": "r²SCAN without spin–orbit coupling or phonons, as the bare bands' conductivity masses, averaged over each edge's carriers at 300 K", "program": "The DFT code and BoltzTraP2 26.3.1"}, "notes": ["A carrier's mass is the harmonic mean over directions.", "The distance to the next band is the least at one k-point, among the states within 0.1 eV of the edge.", "Spin–orbit coupling on its heavy atoms can change the masses markedly.", "Coordinates of k are in the reciprocal axes of the conventional cell.", "The remaining notes are on the crystal's structure and ground state.", "A real form can lie above another if it is made at high pressure or temperature. DFT can also misrank two forms, as r²SCAN puts rutile above anatase, and hcp Co above bcc.", "With spin–orbit coupling a gap in r²SCAN is usually too narrow, so it needn't be nearer the real one than the gap without."], "caution": "Some of these results are doubtful; see the notes after them.", "values": {"electron_mass_mₑ": 0.5, "electron_masses_by_direction_mₑ": {"in the ab plane": 0.34, "along c": 7.6}, "electron_density_of_states_mass_mₑ": 1.1, "effective_density_of_conduction_states_at_300_K_per_cm3": 2.9e+19, "conduction_bottom_at": "Γ", "distance_to_the_next_conduction_band_eV": 0.0, "hole_mass_mₑ": 3.9, "hole_masses_by_direction_mₑ": {"in the ab plane": 3.0, "along c": 9.3}, "hole_density_of_states_mass_mₑ": 5.5, "effective_density_of_valence_states_at_300_K_per_cm3": 3.2e+20, "valence_top_at": "zone-boundary point k = (0.5, 0.5, 0)", "distance_to_the_next_valence_band_eV": 0.0}, "structure": {"cell": {"a": 3.905, "c": 24.673}, "sites": [["Sr", "2a", 0, 0, 0], ["Bi", "4e", 0, 0, 0.2005], ["Ta", "4e", 0, 0, 0.4138], ["O", "2b", 0, 0, 0.5], ["O", "4d", 0, 0.5, 0.25], ["O", "4e", 0, 0, 0.3377], ["O", "8g", 0, 0.5, 0.0774]], "relaxed_in": "r²SCAN", "starting_structure": "a calculated one from the Materials Project"}, "ground_state": {"method": "r²SCAN", "program": "dft", "energy_above_hull_meV_per_atom": 21, "magnetic_order": "none"}, "notes_on_the_results": {"notes": ["With spin–orbit coupling the conduction bottom is at the zone-boundary point k = (0, 0, 1), so the electrons' masses may differ from these.", "The remaining notes are on the crystal's structure and ground state.", "The crystal lies 21 meV per atom above another structure of this formula, a measured one (COD 1525918) in space group Cmc2_1.", "Without spin–orbit coupling, a wide gap in r²SCAN of an oxide of Bi is typically within about 10% of the measured edge of absorption."], "on_the_method": {"known_error": "We have no test on bands as narrow as its holes', whose masses depend strongly on the functional, and whose real carriers often hop as small polarons."}}, "run_times": {"this_property": ["r²SCAN single point with band energies (14 atoms, 49 k-points, bands at 40 k-points): 11 s on 4 vCPUs (AMD EPYC).", "r²SCAN single point with band energies, 5 runs (14 atoms, 49 k-points): from 9 s (bands at 185 k-points) to 15 s (bands at 320 k-points) on 16 vCPUs (AMD EPYC), summing to 56 s.", "BoltzTraP2, band interpolation and Boltzmann transport (14 atoms, 8 bands, 492 irreducible k-points): 12 s on 4 vCPUs (Intel Xeon).", "Together these used 16 vCPU-minutes."]}}